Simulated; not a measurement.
{"formula": "In2O3", "space_group": "Ia-3", "property": "a dopant's or impurity's charge states, levels and formation energy", "of": {"defect": "Er on In's site", "site": ["In", "24d", 0.2839, 0, 0.25]}, "series": ["Guests on In's site in In2O3 (Ia-3)", "Er on In's site in different crystals"], "results": {"r²SCAN": {"method": {"name": "r²SCAN supercell at one k-point, searched from several starting structures in PBEsol, corrected for its size, and set against HSE06's band edges, with the energies of the states that are stable or nearly so from a larger supercell of 160 atoms, with the 4f electrons of Er held in the core, as many as Er³⁺ has", "program": "VASP 6.6.1 for the supercells and the alignment of the band edges, and our DFT code for the host's permittivities, gap in HSE06 and competing phases, with our own scripts for the search, the relaxations and the size correction", "known_error": "As it's run here, against 16 measured levels of s and p elements on a site (12 in Si or Ge), this method was 0.09 eV off on average, or 7% of the gap (34% at worst), where guessing mid-gap is 31% off. That passed our mark. It gave no value for 2 more. The tests of the method as it's run here weren't blind: the calculation, and our rules for which values count, were refined after results on those cases had been seen, though nothing was fitted to them. Any level at which the 4f shell of Er gains or loses an electron is missing, and so is any charge that needs one. Formation energies were checked only for 8 interstitial 3d metals in Si, and were 0.43 eV (16%) from measured ones on average, and mostly too low.", "formation_energies": "They are VASP's, all raised by 0.38 eV, which is our DFT code's difference from it on single points at a charge of 0, each with its own elements. That is because VASP's PAW files here are lighter. The codes' difference can change with the guest's valence and bonds, so at another charge most of that shift may not apply."}, "values": {"host_band_gap_in_HSE06_eV": 2.6, "stable_charges": [0], "further_charges_may_be_stable": true, "transition_levels": [], "formation_energy_with_fermi_level_at_valence_band_top_eV": {"0": -4.66}, "formation_energy_with_fermi_level_in_mid_gap_eV": -4.66, "growth_for_these_energies": {"chemical_potentials_from_elements_at_0_K_eV": {"Er": 0.0, "In": 0.0}}}, "bader_charges": {"method": "Bader's partition of r²SCAN's density in our DFT code, on VASP's structures and spins, in units of e. They are usually much smaller than formal charges.", "by_the_cell's_charge": {"+2": {"guest": 2.17, "atom_that_it_replaces": 1.95, "nearest_neighbours": [{"element": "O", "count": 6, "mean_charge": -1.13, "in_the_perfect_crystal": -1.3}]}, "0": {"guest": 2.19, "atom_that_it_replaces": 1.95, "nearest_neighbours": [{"element": "O", "count": 6, "mean_charge": -1.34, "in_the_perfect_crystal": -1.3}]}}}, "second_code": {"method": "Our DFT code repeated the stable states in r²SCAN as single points on VASP's structures and spins, with its own PAW files and its own energies of the elements. It then searched each for a lower electronic state, with the spin free and the atoms held. The structures, the band edges, any change in a larger supercell and any hydrogen-like estimate are taken from the first calculation, so those aren't checked.", "formation_energy_from_the_elements_in_mid_gap": {"VASP_eV": -5.04, "dft_eV": -4.66, "difference_as_percent": 7.6}, "search_by_charge": {"+2": "It found no state more than 0.05 eV lower.", "0": "It found no state more than 0.05 eV lower."}}}, "HSE06": {"method": {"name": "HSE06 supercell at one k-point, with the atoms relaxed from where r²SCAN left them after a search in PBEsol, and corrected for its size, with r²SCAN's changes of energy in a larger supercell of 160 atoms, with the 4f electrons of Er held in the core, as many as Er³⁺ has", "program": "Our DFT code, after the semilocal runs in VASP 6.6.1, with our own scripts for the search, the relaxations and the size correction", "known_error": "As it's run here, against 18 measured levels of s and p elements on a site (13 in Si or Ge), this method was 0.08 eV off on average, or 9% of the gap (36% at worst), and mostly too high, where guessing mid-gap is 32% off. That passed our mark. The tests of the method as it's run here weren't blind: the calculation, and our rules for which values count, were refined after results on those cases had been seen, though nothing was fitted to them. Any level at which the 4f shell of Er gains or loses an electron is missing, and so is any charge that needs one."}, "values": {"host_band_gap_eV": 2.61, "stable_charges": [0], "further_charges_may_be_stable": true, "transition_levels": []}}, "DD-RSH-CAM": {"method": {"name": "DD-RSH-CAM supercell at one k-point, with the atoms relaxed from where r²SCAN left them after a search in PBEsol, and corrected for its size, with r²SCAN's changes of energy in a larger supercell of 160 atoms, with the 4f electrons of Er held in the core, as many as Er³⁺ has", "program": "Our DFT code, after the semilocal runs in VASP 6.6.1, with our own scripts for the search, the relaxations and the size correction", "known_error": "As it's run here, against 16 measured levels of s and p elements on a site (13 in Si or Ge), this method was 0.10 eV off on average, or 10% of the gap (42% at worst), and mostly too high, where guessing mid-gap is 31% off. That passed our mark. It gave no value for 2 more. The tests of the method as it's run here weren't blind: the calculation, and our rules for which values count, were refined after results on those cases had been seen, though nothing was fitted to them. Any level at which the 4f shell of Er gains or loses an electron is missing, and so is any charge that needs one."}, "values": {"host_band_gap_eV": 3.68, "stable_charges": [0], "further_charges_may_be_stable": true, "transition_levels": []}}}, "formation_energy_from_the_elements_in_mid_gap": {"about": "The guest comes from its element at 0 K, and any atom that it replaces returns to its own, so no compound limits their chemical potentials. The Fermi level is in the middle of HSE06's gap, and each method has its own lowest charge there. The elements have r²SCAN's structures and magnetic orders in each method, but for weak moments and moves worth under 0.05 eV, and any change that r²SCAN found in a larger supercell is added in each. Unless it's noted otherwise, the r²SCAN and rev-vdW-DF2 values are VASP's, shifted by our DFT code's difference from it on single points in r²SCAN. The HSE06 value comes from the same code and supercells as its levels, with no dispersion forces. The rev-vdW-DF2 value comes from single points in VASP on r²SCAN's structures and spins, at each charge within 0.5 eV of the lowest in r²SCAN. HSE06's and rev-vdW-DF2's formation energies haven't been checked against measurements. The shift of VASP's values is 0.38 eV upwards. The 4f electrons of Er are held in the core, in the metal too, which may move all these values alike by some tenths of an eV.", "r²SCAN": {"program": "VASP, shifted towards our DFT code", "charge": 0, "energy_eV": -4.66}, "HSE06": {"program": "our DFT code", "charge": 0, "energy_eV": -4.82, "by_charge_with_fermi_level_at_valence_band_top_eV": {"0": -4.82}}, "rev-vdW-DF2": {"program": "VASP, shifted towards our DFT code", "charge": 0, "energy_eV": -4.58}, "agreement": {"on_the_sign": "they agree", "spread_eV": 0.24, "spread_as_percent_of_the_mean_size": 5}}, "explaining_quantities": {"about": "These are for the first supercell, and the charges that came out stable, except those whose energy is only an estimate. Each functional relaxes from the last one's structure, and stops once it's predicted to gain under 8 meV more (16 in r²SCAN, after its first step), so distances may be a few hundredths of an Å off its own minimum, or still the last one's. One k-point can split bonds that should be equal, by as much as 6% for a soft centre in a narrow gap, and so a splitting of that size doesn't show a real distortion. A guest's move off its site may be false too. Orbitals are Kohn–Sham ones at the supercell's one k-point, which misses the band edges, and count from that functional's own valence-band top with no correction for the cell's charge, so they aren't transition levels. The nearest atoms needn't all be bonded.", "host_band_edges_on_r²SCAN's_structure_with_the_mean_potentials_aligned": {"r²SCAN": {"valence_band_top_eV": 0.0, "conduction_band_bottom_eV": 1.66}, "HSE06": {"valence_band_top_eV": -0.75, "conduction_band_bottom_eV": 1.85}}, "host_static_permittivity_in_r²SCAN_principal_values": [10.5, 10.5, 10.5], "r²SCAN": {"moments_and_shares": "within VASP's atomic spheres", "nearest_atoms_of_the_replaced_atom_Å": {"O": [2.14, 2.14, 2.21, 2.21]}, "by_charge": {"+2": {"is_settled": false, "nearest_atoms_Å": {"O": [2.18, 2.18, 2.19, 2.19, 2.21, 2.21]}, "guest_off_its_site_Å": 0.2, "largest_move_of_a_host_atom_Å": 0.79, "the_cell's_moment_μB": 0, "highest_filled_orbital": {"eV": -0.07, "percent_on_the_guest": 0}, "lowest_empty_orbital": {"eV": 2.41, "percent_on_the_guest": 1}}, "0": {"nearest_atoms_Å": {"O": [2.18, 2.18, 2.29, 2.29]}, "guest_off_its_site_Å": 0.0, "largest_move_of_a_host_atom_Å": 0.07, "the_cell's_moment_μB": 0, "highest_filled_orbital": {"eV": -0.02, "percent_on_the_guest": 0}, "lowest_empty_orbital": {"eV": 2.65, "percent_on_the_guest": 1}}}}, "HSE06": {"moments_and_shares": "Hirshfeld's and Voronoi's, in our DFT code", "nearest_atoms_of_the_replaced_atom_Å": {"O": [2.14, 2.14, 2.2, 2.21, 2.22]}, "by_charge": {"+2": {"is_settled": false, "nearest_atoms_Å": {"O": [2.19, 2.19, 2.21, 2.21, 2.22, 2.22]}, "guest_off_its_site_Å": 0.2, "largest_move_of_a_host_atom_Å": 0.82, "the_cell's_moment_μB": 0, "highest_filled_orbital": {"eV": -0.07, "percent_on_the_guest": 0}, "lowest_empty_orbital": {"eV": 3.4, "percent_on_the_guest": 0}}, "0": {"nearest_atoms_Å": {"O": [2.2, 2.2, 2.25, 2.25]}, "guest_off_its_site_Å": 0.01, "largest_move_of_a_host_atom_Å": 0.08, "the_cell's_moment_μB": 0, "highest_filled_orbital": {"eV": -0.03, "percent_on_the_guest": 0}, "lowest_empty_orbital": {"eV": 3.6, "percent_on_the_guest": 0}}}}, "DD-RSH-CAM": {"moments_and_shares": "Hirshfeld's and Voronoi's, in our DFT code", "nearest_atoms_of_the_replaced_atom_Å": {"O": [2.14, 2.14, 2.21, 2.21, 2.22, 2.22]}, "by_charge": {"+2": {"is_settled": false, "nearest_atoms_Å": {"O": [2.19, 2.19, 2.21, 2.21]}, "guest_off_its_site_Å": 0.19, "largest_move_of_a_host_atom_Å": 0.85, "the_cell's_moment_μB": 0, "highest_filled_orbital": {"eV": -0.07, "percent_on_the_guest": 0}, "lowest_empty_orbital": {"eV": 4.52, "percent_on_the_guest": 0}}, "0": {"nearest_atoms_Å": {"O": [2.21, 2.21, 2.26, 2.26, 2.31, 2.31]}, "guest_off_its_site_Å": 0.01, "largest_move_of_a_host_atom_Å": 0.09, "the_cell's_moment_μB": 0, "highest_filled_orbital": {"eV": -0.03, "percent_on_the_guest": 0}, "lowest_empty_orbital": {"eV": 4.7, "percent_on_the_guest": 0}}}}}, "structure": {"host": {"relaxed_in": "r²SCAN", "relaxed_by": "our DFT code", "cell": {"a": 10.157}, "sites": [["In", "8a", 0, 0, 0], ["In", "24d", 0.2839, 0, 0.25], ["O", "48e", 0.0954, 0.1401, 0.6322]], "starting_structure": "a measured one from the Crystallography Open Database"}, "defect_in_r²SCAN": {"supercell_vectors_Å": [[0.0, 0.0, -10.157], [0.0, 10.157, 0.0], [10.157, 0.0, 0.0]], "the_16_nearest_atoms_from_the_guest_by_charge_Å": {"+2, not settled": [["O", 0.93, -1.51, -1.27], ["O", 0.93, 1.51, 1.27], ["O", 0.59, -1.36, 1.61], ["O", 0.59, 1.36, -1.62], ["O", -2.07, -0.53, -0.56], ["O", -2.08, 0.51, 0.56], ["In", 1.99, 0.01, 2.58], ["In", 2.0, -0.01, -2.58], ["In", 1.98, -2.58, 0.34], ["In", 1.99, 2.58, -0.34], ["In", -0.49, 2.29, 2.66], ["In", -0.49, -2.3, -2.66], ["O", 3.28, 0.96, -1.1], ["O", 3.27, -0.96, 1.1], ["In", -0.54, 2.9, -2.57], ["In", -0.54, -2.9, 2.56]], "0": [["O", -1.58, -0.98, -1.14], ["O", -1.58, 0.99, 1.14], ["O", 0.79, -1.35, 1.58], ["O", 0.79, 1.35, -1.58], ["O", 1.24, -1.48, -1.24], ["O", 1.24, 1.48, 1.23], ["In", 2.2, 0.02, 2.55], ["In", 2.2, -0.01, -2.55], ["In", 2.2, -2.55, 0.34], ["In", 2.2, 2.55, -0.34], ["In", -0.35, 2.21, 2.56], ["In", -0.35, -2.21, -2.56], ["O", 3.53, -0.97, 1.11], ["O", 3.53, 0.97, -1.11], ["In", -0.34, -2.88, 2.54], ["In", -0.34, 2.88, -2.54]]}}}, "notes": {"on all the methods": ["Charges from +2 to −2 were calculated, in a supercell of 80 atoms whose images lie 10.2 Å apart. There, at one mean-value k-point, away from Γ, VASP relaxed 61 defect structures with PBEsol, and then, with r²SCAN, the best at each charge that the defect held. A relaxation stops, often at its first step in the second functional, once it is predicted to gain under 4 meV more in the first or 8 meV in the second (16 after its first step), and that gain is counted. One that runs out of steps may have up to 50 meV left. The size correction (after Kumagai and Oba) uses a static permittivity of 10.5. Of the structures in PBEsol, 16 began from random distortions on the reported site, at charges of +2 and 0, and eleven of these came to no usable end. Where PBEsol left other forms near the best there, the lowest few were relaxed in r²SCAN too. That stage found no clearly lower state that is counted. Each of two sites of In had its own search through the charges. The numbers here are for the site In2, on which the defect costs least in r²SCAN, to within 0.1 eV, in mid-gap.", "The 4f electrons of Er are held in the core, so any band edge, level or trapping that they would bring is left out.", "The levels on the other site are only for information, and are from r²SCAN's energies in the first supercell, counted from HSE06's valence-band top. On In1 it costs 0.10 eV more in mid-gap, and has (+1/0) at 0.36 eV.", "An electron that might trap itself beside it wasn't sought.", "This Er has no valence electron left to give once the defect's charge is 0, so at +2 the further holes are on the host's atoms.", "Only the nearest neighbours are listed, so longer bonds may be left out.", "An element's sites are numbered in the order in which the structure lists them.", "Every value leaves out spin–orbit coupling, which in r²SCAN hardly changes the host's gap.", "The host was relaxed with its symmetry kept. On a coarser k-mesh that both codes took, VASP's gap with the supercell's PAW files differs from our DFT code's in HSE06 by +0.003 eV (+0.1%), and in DD-RSH-CAM by −0.003 eV (−0.1%).", "DD-RSH-CAM's share of exact exchange comes from the electronic permittivity in r²SCAN, and wasn't made self-consistent. Fitted to the screening in the random-phase approximation on r²SCAN's bands, its inverse range is 1.40 Å⁻¹.", "The search can still miss a lower structure. In 91 settled defects of a random sample, twelve further random starting structures at each charge that they held lowered the least energy at some Fermi level by over 0.1 eV in 11, in r²SCAN's first supercell. The median of those falls was 0.4 eV (17% of the gap), and the largest 1.9 eV. Counting unstable charges too, 27 of 424 states fell by over 0.1 eV. This record's values include no such further random structures.", "To scale any error here, 0.1 eV is 3.8% of this crystal's gap in HSE06. The tests and other runs of ours that the methods' notes cite mostly used earlier builds of the programs."], "on r²SCAN": ["Aligned by the mean electrostatic potential, HSE06's valence-band top lies 0.75 eV below r²SCAN's, and its conduction-band bottom 0.19 eV above r²SCAN's, whose gap is 1.66 eV with the supercell's settings. Unless it is said below, a deep level stays put while those edges move, so its depth changes by that edge's shift.", "With r²SCAN, VASP also relaxed the states that are stable or nearly so in a larger supercell, of 160 atoms whose images lie 14.4 Å apart, and corrected them likewise. That changed their energies by +0.03 eV at +2, +0.05 eV at +1 with the hole trapped and 0.00 eV at 0. The results include those changes, while the structures and the relaxation that follows a capture are the first cell's. Any other charge takes the change of the nearest one that was repeated without a trapped carrier. Counting from the valence-band top, the first cell alone gave (+2/0) at 0.41 eV. Not all of that is settled.", "The following capture's numbers are only for information, and aren't settled, since the energy of one of its two charges isn't. At a charge of +1 the defect can capture an electron from the conduction-band bottom, which frees 2.27 eV. The atoms then move, by 2.3 amu^½ Å in mass-weighted distance, and give 0.90 eV to phonons, so the emission peaks at 1.36 eV. Of that relaxation, 0.24 eV is the correction for the cell's size, mostly for the ions' polarisation beyond it. The motion and its forces are only those within the cell. By the forces that set off that motion, the phonons' mean energy is 48 meV, and so the Huang–Rhys factor is 19. That makes the band 0.49 eV wide at half its height in the cold, and 0.57 eV at 300 K. The two states' parabolas cross 0.52 eV up, which is the classical barrier to capture without light. Any error in HSE06's gap passes into these energies. This capture is at the level (+1/0), 0.34 eV above the valence-band top and 2.27 eV below the conduction-band bottom. That isn't among the levels above, since the state at a charge of +1 misses being stable by 0.06 eV where it comes nearest. In that state the hole traps itself. It is shared by two O, which close from 2.92 to 2.63 Å and hold 37% and 35% of its orbital.", "At a charge of +2, but for the move of the valence-band top to HSE06's, holes are bound hardly more deeply than in the perfect crystal, if at all, and may lie on the host. So that charge isn't counted. Whether a charge more positive than 0 is stable isn't known, since that turns on an energy that this method can't give.", "These numbers aren't settled, and are only for information. With the Fermi level at the valence-band top, the formation energy came out at −5.46 eV at a charge of +2 and −5.00 eV at +1. Counted from the valence-band top, the runs put the level (+2/0) at 0.40 eV.", "HSE06 often makes so wide a gap too narrow, by a few tenths of an eV or, in the widest, by over 2 eV, so levels may lie further from one edge or both than is given, and one just inside the true gap may be missed. The edges' error also passes into the formation energies of charged states, and of those with a shallow or localised carrier.", "The formation energies count from the elements at 0 K, and not from a real growth, since a compound that limits that is held out so that predictions can be checked on it. So they don't tell how readily the defect forms, and may be below zero.", "Between the charges +2 and 0 this Er's Bader charge changes by only 0.02 e, so the carriers that make that difference probably lie mostly on the host's atoms."], "on HSE06": ["Our DFT code then relaxed the perfect cell and three of the defect's structures in HSE06, on the same lattice. The perfect cell's atoms hardly moved. The valence-band top and the gap of 2.61 eV are HSE06's by our DFT code for the crystal's own cell, whose atoms were relaxed likewise, but on a k-mesh and with its symmetry kept. That hardly changed the gap.", "The study in r²SCAN has these doubts. At a charge of +2, but for the move of the valence-band top to HSE06's, holes are bound hardly more deeply than in the perfect crystal, if at all, and may lie on the host. So that charge isn't counted. Whether a charge more positive than 0 is stable isn't known, since that turns on an energy that this method can't give. The hybrid started only from its structures, so a level beside a charge of +2 isn't settled here either.", "At a charge of +2, some of the holes are in a bond between the host's own O atoms. In HSE06 the lowest such bond that we found in the perfect crystal, calculated likewise, has its own level (+2/0) 0.43 eV above the valence-band top. The defect's state in HSE06 lies only 0.08 eV lower than it would with such holes in such bonds far away, so they are taken as the host's, and that method counts no charge from +2 up. Whether a charge more positive than 0 is stable isn't known.", "At each structure's end our DFT code searched for a lower electronic state, with the net spin free. The atoms were held in that search, so it can miss a state that is lower only once they have moved. For the states that count it found none more than 0.03 eV lower.", "With r²SCAN, VASP also relaxed the states that are stable or nearly so in a larger supercell, of 160 atoms whose images lie 14.4 Å apart, and corrected them likewise. That changed their energies by +0.03 eV at +2, +0.05 eV at +1 and 0.00 eV at 0. HSE06 wasn't run in that cell, and its energies at those charges are given the same changes. Any other charge takes the change of the nearest one that was repeated without a trapped carrier. Where its own hole is spread and not trapped, that state takes the change of the one without it.", "As the Fermi level rises through the gap, the defect's charge seems to go from +2 to 0. (+2/0) isn't settled, and came out 0.47 eV above the valence-band top and 2.14 eV below the conduction-band bottom. It takes more than one electron at once (negative U), and there the charge +1 lies 0.34 eV higher. No negative state was found to be stable in the gap.", "Counting from the valence-band top, the study from r²SCAN's energies, in the same gap, has (+2/0) at 0.40 eV. Not all of that study's levels are settled.", "The defect's own relaxation in HSE06 gained 0.07 eV at +2, 0.06 eV at +1 and 0.01 eV at 0.", "The following capture's numbers are only for information, and aren't settled, since one of its two states isn't counted as stable. Its luminescence isn't settled, since with the atoms held the charge of +1 didn't stay on the defect, so these numbers are only for information. The atoms then move, by 7.6 amu^½ Å in mass-weighted distance, and give 2.30 eV to phonons, which is more than that, so it gives off no light. Of that relaxation, 0.26 eV is the correction for the cell's size, mostly for the ions' polarisation beyond it. The motion and its forces are only those within the cell. By the forces that set off that motion, the phonons' mean energy is 3 meV, and so the Huang–Rhys factor is 669. The two states' parabolas cross 0.03 eV up, which is the classical barrier to capture without light. Any error in HSE06's gap passes into these energies. That isn't among the levels above, since the state at a charge of +1 misses being stable by 0.34 eV where it comes nearest.", "HSE06 often makes so wide a gap too narrow, by a few tenths of an eV or, in the widest, by over 2 eV, so levels may lie further from one edge or both than is given, and one just inside the true gap may be missed."], "on DD-RSH-CAM": ["Our DFT code then relaxed the perfect cell and three of the defect's structures in DD-RSH-CAM, on the same lattice. The perfect cell's atoms moved by up to 0.01 Å, which gained 0.03 eV, and the defect's structures were given the same moves beforehand. The valence-band top and the gap of 3.68 eV are DD-RSH-CAM's by our DFT code for the crystal's own cell, whose atoms were relaxed likewise, but on a k-mesh and with its symmetry kept. That hardly changed the gap. DD-RSH-CAM's share of exact exchange falls from 100% at short range to 23% at long range, which is the inverse of the crystal's electronic permittivity, and is half way between at 0.3 Å.", "The study in r²SCAN has these doubts. At a charge of +2, but for the move of the valence-band top to HSE06's, holes are bound hardly more deeply than in the perfect crystal, if at all, and may lie on the host. So that charge isn't counted. Whether a charge more positive than 0 is stable isn't known, since that turns on an energy that this method can't give. The hybrid started only from its structures, so a level beside a charge of +2 isn't settled here either.", "At a charge of +2, some of the holes are in a bond between the host's own O atoms. In DD-RSH-CAM the lowest such bond that we found in the perfect crystal, calculated likewise, has its own level (+2/0) 1.29 eV above the valence-band top. The defect's state in DD-RSH-CAM lies about as low as it would with such holes in such bonds far away, so they are taken as the host's, and that method counts no charge from +2 up. Whether a charge more positive than 0 is stable isn't known.", "At each structure's end our DFT code searched for a lower electronic state, with the net spin free. The atoms were held in that search, so it can miss a state that is lower only once they have moved. For the states that count it found none more than 0.03 eV lower.", "With r²SCAN, VASP also relaxed the states that are stable or nearly so in a larger supercell, of 160 atoms whose images lie 14.4 Å apart, and corrected them likewise. That changed their energies by +0.03 eV at +2, +0.05 eV at +1 and 0.00 eV at 0. DD-RSH-CAM wasn't run in that cell, and its energies at those charges are given the same changes. Any other charge takes the change of the nearest one that was repeated without a trapped carrier. Where its own hole is spread and not trapped, that state takes the change of the one without it.", "As the Fermi level rises through the gap, the defect's charge seems to go from +2 to 0. (+2/0) isn't settled, and came out 1.30 eV above the valence-band top and 2.38 eV below the conduction-band bottom. It takes more than one electron at once (negative U), and there the charge +1 lies 0.15 eV higher. No negative state was found to be stable in the gap.", "Counting from the valence-band top, the study from r²SCAN's energies, in HSE06's gap of 2.6 eV, has (+2/0) at 0.40 eV. That puts (+2/0) 2.20 eV below HSE06's conduction-band bottom. Not all of that study's levels are settled.", "At a charge of 0, it has 6 O at 2.21 to 2.31 Å, where In had 6 O at 2.14 to 2.22 Å.", "The defect's own relaxation in DD-RSH-CAM gained 0.14 eV at +2, 0.28 eV at +1 and 0.03 eV at 0.", "The following capture's numbers are only for information, and aren't settled, since one of its two states isn't counted as stable. Its luminescence isn't settled, since with the atoms held the charge of +1 didn't stay on the defect, so these numbers are only for information. Of that relaxation, 0.28 eV is the correction for the cell's size, mostly for the ions' polarisation beyond it. The motion and its forces are only those within the cell. By the forces that set off that motion, the phonons' mean energy is 4 meV, and so the Huang–Rhys factor is 689. The two states' parabolas cross 0.01 eV up, which is the classical barrier to capture without light. Any error in DD-RSH-CAM's gap passes into these energies. That isn't among the levels above, since the state at a charge of +1 misses being stable by 0.15 eV where it comes nearest. In that state, with one unpaired electron and 82% of the atoms' spin on one O, it has 6 O at 2.20 to 2.34 Å, where In had 6 O at 2.14 to 2.22 Å.", "In our tests on oxides of Zn, Cd or main-group metals, DD-RSH-CAM's gap was usually wider than the measured one, in nine of them by 0.7 eV on average. So this gap may be too wide, and levels may lie nearer one edge or both than is given."]}, "run_times": ["HSE06 single point, with a search for lower states, in our DFT code, 2 runs (80 atoms): 14 to 16 s each on one H100.", "HSE06 relaxation, with a search for lower states, in our DFT code, 3 runs (80 atoms): 13 to 31 s each on one H200.", "HSE06 band edges of the host in our DFT code (40 atoms): 54 s on 16 vCPUs (AMD EPYC).", "HSE06 relaxation of the host's own cell in our DFT code (40 atoms): 105 s on 8 vCPUs (AMD EPYC).", "HSE06 band edges of the host in our DFT code (40 atoms): 225 s on 8 vCPUs (Intel Xeon).", "HSE06 relaxation, with a search for lower states, in our DFT code (80 atoms): 17 s on one H100.", "DD-RSH-CAM single point, with a search for lower states, in our DFT code (80 atoms): 454 s on 8 vCPUs (AMD EPYC).", "DD-RSH-CAM relaxation, with a search for lower states, in our DFT code (80 atoms): 398 s on 8 vCPUs (AMD EPYC).", "DD-RSH-CAM band edges of the host in our DFT code (40 atoms): 102 s on 16 vCPUs (AMD EPYC).", "DD-RSH-CAM relaxation of the host's own cell in our DFT code (40 atoms): 226 s on 8 vCPUs (Intel Xeon).", "DD-RSH-CAM band edges of the host in our DFT code (40 atoms): 318 s on 8 vCPUs (AMD EPYC).", "DD-RSH-CAM relaxation, with a search for lower states, in our DFT code (80 atoms): 27 s on one H100.", "DD-RSH-CAM relaxation, with a search for lower states, in our DFT code, 2 runs (80 atoms): 32 to 58 s each on one H200.", "DD-RSH-CAM single point, with a search for lower states, in our DFT code (80 atoms): 25 s on one H100.", "HSE06 single point of a reference in our DFT code, 2 runs (1 to 2 atoms): 26 to 30 s each on 8 vCPUs (AMD EPYC).", "r²SCAN single point, with a search for lower states, in our DFT code, 3 runs (80 atoms): 39 to 57 s each on 8 vCPUs (AMD EPYC).", "r²SCAN single point of a reference in our DFT code, 2 runs (1 to 2 atoms): 4 to 5 s each on 8 vCPUs (AMD EPYC)."]}